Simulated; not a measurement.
{"material": "amorphous SiO₂/largely crystalline HfO₂ with an oxide layer of 75% Ba and 25% V", "family": "dipole layers between amorphous silica and largely crystalline hafnia", "design": {"dopant": "V", "codopant": "Ba", "share": 75}, "added_cations_1e14_per_cm2": {"Ba": 5.44, "V": 1.81}, "method": "Learned potentials made this structure. NEP89 quenched the two films, and PET-MAD relaxed them, and then, with every mass set to 25 u, melted the middle of the stack at 5000 K, held it at 3200 K for 4.5 ps, cooled it to 1400 K in 9 ps and then to 100 K, and relaxed it. r²SCAN at 500 eV (PAW, Γ point, dipole correction) then relaxed it for up to 12 steps, towards 0.12 eV/Å. Atoms tagged 0 stayed where the potentials put them, and those tagged 2 moved as one body. The undoped stacks' and crystalline oxides' values were calculated beforehand in the DFT code, with the same PAW files. A threshold shift is the vacuum step of a blank, which is the same stack with a layer of HfO₂, less this stack's.", "check_against_measurements": "This method missed its check: for six elements, differences between mean shifts were 0.32 V off, where 0.25 was allowed and predicting no change gives 0.44. That supports a large change's direction, and not its size. The other quantities are unchecked. No measured shift was compared for Ba. No measured shift was compared for V.", "limits": "There is no silicon channel, gate metal or fixed charge, and the layer was put at the interface by hand. The potentials have no explicit long-range electrostatics. PET-MAD's energies favour large dipoles more than r²SCAN's do, so it probably exaggerates differences between layers. The slab's free faces can set its gap. The melt's height is fixed by an assumed volume for each oxide, which the added thickness mostly repeats.", "note": "This is one small glass. Its step scatters from glass to glass by 0.6 to 1.2 V, depending on the layer, so only the mean of many is a prediction. A state's shares are as the DFT code divides it among the atoms, and another division would give other shares.", "zero_of_the_shifts": "The blank only adds HfO₂ to HfO₂, which should shift nothing, yet its vacuum step lies 0.26 ± 0.05 V from that of the stack with no layer, for an unknown cause. So the zero of these shifts is unsure by about that much, and those from the blank were mostly more negative than the measured ones.", "threshold_shift_of_all_cells_V": {"mean": -1.229, "standard_error": 0.091, "cells": 128, "mean_from_the_stack_with_no_layer": -0.965}, "r2SCAN": {"vacuum_step_hafnia_less_silica_eV": -0.771, "slab_gap_eV": 1.951, "highest_filled_state_shares": {"Si": 0.02, "O": 0.95, "Hf": 0.0, "Ba": 0.03, "V": 0.0}, "lowest_empty_state_shares": {"Si": 0.01, "O": 0.27, "Hf": 0.01, "Ba": 0.0, "V": 0.7}, "threshold_shift_V": -1.321, "largest_force_left_eV_per_angstrom": 0.303, "dopants": {"Ba": {"effective_coordination_number": 5.29, "oxygen_bond_angstrom": 2.704, "share_of_its_oxygens_on_Si": 0.54, "share_of_its_oxygens_on_Hf": 0.38}, "V": {"effective_coordination_number": 3.88, "oxygen_bond_angstrom": 1.715, "share_of_its_oxygens_on_Si": 0.25, "share_of_its_oxygens_on_Hf": 0.5}}, "Si_O_Si_bridges": 43, "oxygens_on_one_Si": 10, "O_O_bonds": 0}, "structure_from_the_learned_potentials": {"cell_angstrom": [10.5, 10.5, 30.0], "elements": "Si O Si Si Si O O O O Si O O Si O O O O O Si O O Si O O Si Si O Si O Si O O O O Si O O Si O Si O O O Si Si O Si Si Si O Si O O O Si O O O O O O O O Si O O O O O Si O O O Hf Hf Hf Hf Hf Hf O Hf O Hf O O O O O Hf Hf O O O O Hf O O O Hf O O O O O Hf O O O O Hf Hf Hf Hf O O O O O O O O Hf O Hf O O O Hf O O O O Hf O O O O Hf O Hf O O Hf O Ba Ba O O O O O V Ba O O O Ba Ba O O Ba O V", "tags": "1111011000111011111000110010011000100100011110010011110001100100001101111212212111112121222112222111121212112122121122111121122111221122222212221111111111111111111", "positions_angstrom": [[8.313, 9.436, 11.939], [0.569, 2.907, 14.641], [6.166, 7.393, 11.746], [2.208, 7.182, 9.679], [8.864, 7.868, 6.511], [9.169, 1.403, 9.981], [1.39, 6.068, 10.42], [5.533, 2.681, 6.848], [7.373, 4.471, 6.208], [2.384, 2.802, 9.064], [5.418, 9.764, 14.837], [9.281, 3.942, 10.458], [5.701, 4.521, 11.853], [10.433, 10.126, 8.739], [4.483, 9.94, 10.562], [7.176, 8.38, 12.542], [9.65, 9.305, 12.759], [3.349, 1.756, 9.869], [7.854, 7.602, 9.547], [9.747, 3.645, 5.559], [7.304, 3.575, 8.652], [9.928, 2.061, 5.939], [6.541, 5.884, 12.233], [8.581, 8.776, 10.418], [4.35, 5.27, 8.968], [6.373, 3.944, 7.358], [2.408, 8.41, 10.823], [0.784, 9.171, 7.727], [3.167, 4.187, 8.849], [4.065, 5.073, 14.388], [3.724, 3.746, 15.385], [6.188, 0.344, 5.829], [8.029, 0.079, 7.675], [1.421, 7.861, 8.412], [10.082, 2.563, 10.7], [2.064, 2.247, 7.6], [4.922, 0.519, 8.182], [6.466, 1.579, 11.862], [10.311, 8.581, 6.59], [8.949, 4.845, 6.341], [3.718, 6.763, 9.047], [3.393, 9.811, 12.969], [7.617, 0.437, 12.009], [8.529, 4.587, 9.203], [4.639, 0.81, 9.723], [1.906, 10.106, 7.044], [2.13, 1.106, 6.467], [9.634, 2.97, 13.889], [5.07, 1.144, 6.682], [5.334, 5.141, 7.699], [4.517, 0.162, 13.895], [4.63, 7.742, 12.096], [5.301, 1.197, 12.942], [8.275, 6.059, 9.871], [7.746, 10.481, 6.069], [3.649, 1.097, 5.883], [9.071, 6.394, 5.836], [5.146, 4.8, 10.351], [6.675, 3.206, 12.039], [9.815, 1.931, 7.568], [0.899, 1.515, 5.468], [5.938, 1.518, 10.34], [9.45, 4.824, 7.898], [9.256, 0.728, 8.507], [8.181, 7.773, 7.996], [7.981, 8.925, 5.629], [5.254, 5.893, 15.112], [8.667, 1.849, 14.557], [8.751, 1.072, 5.352], [3.703, 8.97, 11.57], [6.333, 7.616, 10.132], [1.042, 2.752, 10.005], [5.308, 8.979, 20.842], [7.069, 9.108, 24.219], [5.313, 7.52, 19.446], [8.819, 6.524, 23.12], [5.317, 1.272, 23.118], [3.567, 4.847, 20.471], [5.317, 6.521, 23.121], [0.067, 6.181, 18.982], [8.768, 7.528, 19.271], [8.85, 3.731, 20.794], [8.858, 2.28, 19.402], [3.59, 3.454, 18.945], [1.816, 10.403, 24.589], [1.81, 3.71, 20.697], [0.072, 5.115, 22.641], [1.832, 8.975, 20.665], [0.068, 9.11, 24.22], [1.817, 6.522, 23.125], [0.064, 10.364, 22.636], [1.511, 7.514, 17.092], [7.215, 0.94, 18.877], [3.566, 10.36, 22.634], [0.068, 3.858, 24.222], [7.069, 2.385, 22.83], [1.815, 2.709, 24.645], [10.287, 9.52, 15.906], [7.06, 10.132, 20.467], [2.713, 5.928, 14.437], [8.776, 9.003, 20.713], [8.819, 7.959, 24.647], [3.448, 0.977, 14.868], [5.317, 10.4, 24.59], [5.327, 2.276, 19.237], [0.069, 7.641, 22.83], [5.348, 3.738, 20.692], [0.053, 3.457, 18.847], [8.816, 10.401, 24.594], [3.567, 10.082, 20.501], [8.819, 1.273, 23.119], [3.568, 9.108, 24.218], [0.06, 10.089, 20.48], [1.818, 7.962, 24.648], [8.8, 1.018, 20.985], [6.982, 6.208, 18.977], [7.07, 10.358, 22.634], [3.567, 7.634, 22.832], [5.409, 1.032, 20.901], [0.033, 0.982, 19.017], [1.827, 6.249, 20.92], [7.085, 4.845, 20.478], [0.067, 2.392, 22.827], [1.841, 2.22, 19.283], [8.796, 6.255, 20.929], [7.069, 7.635, 22.831], [8.815, 5.15, 24.591], [1.802, 7.512, 19.22], [2.255, 2.182, 17.073], [0.021, 8.689, 18.945], [5.318, 2.708, 24.644], [3.564, 5.108, 22.638], [0.091, 4.865, 20.483], [7.149, 3.431, 18.898], [7.065, 5.109, 22.636], [3.567, 2.385, 22.83], [5.316, 5.15, 24.594], [3.566, 3.857, 24.221], [8.819, 2.709, 24.647], [1.815, 1.274, 23.116], [5.308, 6.242, 21.001], [5.318, 7.96, 24.645], [7.068, 3.856, 24.219], [1.818, 5.152, 24.601], [10.414, 6.355, 12.368], [1.187, 4.673, 16.302], [5.083, 1.949, 17.012], [3.578, 0.97, 19.099], [1.792, 0.992, 20.957], [9.08, 4.482, 13.837], [10.102, 2.366, 12.306], [10.378, 7.94, 16.444], [7.669, 5.59, 15.626], [3.658, 8.683, 18.863], [6.956, 8.709, 18.924], [3.608, 6.219, 18.963], [7.655, 0.111, 16.048], [0.776, 0.382, 13.883], [10.292, 6.894, 15.134], [4.502, 4.424, 12.948], [3.756, 7.919, 15.798], [8.81, 7.538, 17.158], [3.658, 2.198, 16.159]]}, "structure_after_r2SCAN": {"cell_angstrom": [10.5, 10.5, 30.0], "elements": "Si O Si Si Si O O O O Si O O Si O O O O O Si O O Si O O Si Si O Si O Si O O O O Si O O Si O Si O O O Si Si O Si Si Si O Si O O O Si O O O O O O O O Si O O O O O Si O O O Hf Hf Hf Hf Hf Hf O Hf O Hf O O O O O Hf Hf O O O O Hf O O O Hf O O O O O Hf O O O O Hf Hf Hf Hf O O O O O O O O Hf O Hf O O O Hf O O O O Hf O O O O Hf O Hf O O Hf O Ba Ba O O O O O V Ba O O O Ba Ba O O Ba O V", "tags": "1111011000111011111000110010011000100100011110010011110001100100001101111212212111112121222112222111121212112122121122111121122111221122222212221111111111111111111", "positions_angstrom": [[8.293, 9.413, 11.904], [0.483, 2.41, 14.693], [6.174, 7.34, 11.688], [2.192, 7.143, 9.658], [8.864, 7.868, 6.511], [9.149, 1.403, 9.971], [1.354, 6.016, 10.341], [5.533, 2.681, 6.848], [7.373, 4.471, 6.208], [2.384, 2.802, 9.064], [5.566, 9.692, 14.613], [9.292, 3.938, 10.446], [5.785, 4.474, 11.758], [10.433, 10.126, 8.739], [4.486, 9.886, 10.488], [7.139, 8.37, 12.468], [9.595, 9.3, 12.762], [3.344, 1.745, 9.875], [7.857, 7.586, 9.531], [9.747, 3.645, 5.559], [7.304, 3.575, 8.652], [9.928, 2.061, 5.939], [6.594, 5.843, 12.154], [8.597, 8.748, 10.398], [4.35, 5.27, 8.968], [6.373, 3.944, 7.358], [2.389, 8.361, 10.809], [0.784, 9.171, 7.727], [3.167, 4.187, 8.849], [4.17, 4.921, 14.232], [3.719, 3.589, 15.148], [6.188, 0.344, 5.829], [8.029, 0.079, 7.675], [1.421, 7.861, 8.412], [10.077, 2.551, 10.689], [2.064, 2.247, 7.6], [4.922, 0.519, 8.182], [6.516, 1.581, 11.792], [10.311, 8.581, 6.59], [8.949, 4.845, 6.341], [3.718, 6.763, 9.047], [3.482, 9.747, 12.876], [7.631, 0.417, 11.96], [8.53, 4.574, 9.196], [4.633, 0.795, 9.717], [1.906, 10.106, 7.044], [2.13, 1.106, 6.467], [9.668, 2.873, 13.879], [5.07, 1.144, 6.682], [5.334, 5.141, 7.699], [4.621, 0.111, 13.757], [4.626, 7.642, 12.01], [5.324, 1.226, 12.841], [8.281, 6.047, 9.857], [7.746, 10.481, 6.069], [3.649, 1.097, 5.883], [9.071, 6.394, 5.836], [5.207, 4.779, 10.279], [6.799, 3.192, 11.922], [9.815, 1.931, 7.568], [0.899, 1.515, 5.468], [5.952, 1.494, 10.288], [9.45, 4.824, 7.898], [9.256, 0.728, 8.507], [8.181, 7.773, 7.996], [7.981, 8.925, 5.629], [5.397, 5.626, 14.99], [8.36, 2.142, 14.469], [8.751, 1.072, 5.352], [3.726, 8.892, 11.49], [6.332, 7.592, 10.075], [1.036, 2.737, 9.996], [5.58, 8.675, 20.346], [7.33, 8.798, 23.716], [5.575, 7.245, 18.953], [9.08, 6.214, 22.617], [5.577, 0.962, 22.614], [3.821, 4.572, 19.971], [5.577, 6.211, 22.618], [0.366, 5.898, 18.509], [9.032, 7.238, 18.754], [9.074, 3.425, 20.332], [9.113, 1.999, 18.934], [3.845, 3.193, 18.445], [2.076, 10.093, 24.085], [2.067, 3.437, 20.231], [0.332, 4.805, 22.138], [2.092, 8.7, 20.168], [0.329, 8.8, 23.717], [2.077, 6.212, 22.621], [0.325, 10.054, 22.133], [1.785, 7.4, 16.699], [7.428, 0.687, 18.417], [3.826, 10.05, 22.13], [0.328, 3.548, 23.719], [7.329, 2.075, 22.327], [2.076, 2.399, 24.142], [10.36, 9.573, 15.839], [7.318, 9.828, 19.98], [2.865, 5.822, 14.237], [9.018, 8.694, 20.225], [9.079, 7.649, 24.144], [3.548, 0.872, 14.737], [5.577, 10.09, 24.087], [5.582, 1.985, 18.765], [0.329, 7.331, 22.326], [5.623, 3.444, 20.186], [0.269, 3.2, 18.407], [9.076, 10.091, 24.091], [3.834, 9.813, 19.992], [9.079, 0.963, 22.616], [3.828, 8.798, 23.715], [0.304, 9.796, 20.0], [2.078, 7.652, 24.145], [9.04, 0.706, 20.49], [7.232, 5.907, 18.444], [7.33, 10.048, 22.131], [3.827, 7.324, 22.329], [5.636, 0.716, 20.408], [0.283, 0.718, 18.58], [2.092, 5.953, 20.442], [7.342, 4.563, 19.983], [0.328, 2.082, 22.324], [2.057, 1.955, 18.846], [9.047, 5.953, 20.404], [7.329, 7.325, 22.328], [9.075, 4.84, 24.088], [2.07, 7.242, 18.759], [2.302, 1.984, 16.749], [0.247, 8.412, 18.474], [5.578, 2.398, 24.141], [3.824, 4.798, 22.135], [0.339, 4.582, 20.005], [7.437, 3.195, 18.343], [7.326, 4.799, 22.133], [3.827, 2.075, 22.327], [5.576, 4.84, 24.091], [3.827, 3.547, 23.718], [9.08, 2.399, 24.144], [2.075, 0.964, 22.613], [5.584, 5.942, 20.489], [5.578, 7.65, 24.141], [7.328, 3.546, 23.716], [2.078, 4.842, 24.098], [10.253, 6.333, 12.229], [1.137, 4.604, 15.876], [5.365, 1.866, 16.599], [3.835, 0.704, 18.571], [2.075, 0.685, 20.47], [9.541, 4.487, 13.997], [10.08, 2.327, 12.285], [10.654, 7.925, 16.072], [7.543, 4.662, 15.86], [3.942, 8.429, 18.374], [7.235, 8.424, 18.401], [3.859, 5.963, 18.482], [7.784, -0.027, 15.725], [0.96, 0.166, 13.73], [10.862, 7.306, 14.551], [4.569, 4.274, 12.79], [3.992, 7.785, 15.52], [9.206, 7.085, 16.65], [3.784, 2.099, 15.987]]}, "run_times": ["melt and quench of 2 cells with the learned potential PET-MAD, 64 runs (163 atoms): 2,195 to 5,053 s each on 4 vCPUs (AMD EPYC, Intel Xeon).", "r²SCAN relaxation, 128 runs (163 atoms): 127 to 901 s each on 16 vCPUs (AMD EPYC, Intel Xeon).", "HSE06 single point, 4 runs (163 atoms): 440 to 866 s each on 16 vCPUs (AMD EPYC, Intel Xeon)."]}